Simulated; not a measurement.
{"formula": "BaTi4O9", "space_group": "Pmmn", "property": "the electronic and static permittivities, Born charges and optical vibrations at Γ", "method": {"name": "the dielectric response, starting from the crystal as relaxed in HSE06", "program": "our DFT code", "run_in": "HSE06", "by_quantity": ["birefringence: HSE06, of the electrons alone, at long wavelengths; in size", "refractive index: HSE06, of the electrons alone, at long wavelengths"], "in_general": "Perturbation theory gives the electronic permittivity and, except in most magnets, the Born charges. Where it can't take the ground state's functional, another stands in. Harmonic vibrations give the ions' part. Against measurements, r²SCAN's electronic permittivity was typically 5% off (HSE06's 2%), at worst 31% high or 66% low, and the top frequency 3%. Across 120 crystals, r²SCAN's static permittivity was typically 4% off below 20, and 21% above. Our DFT code gives the electrons' response and force constants. A repeat uses VASP. Our own scripts take slopes where runs give only forces or Berry phases, impose symmetry and sum rules, find the modes, and apply Gonze and Lee's formulas.", "caveats": ["Our DFT code calculated the response to a field and the vibrations at Γ by perturbation theory in HSE06, for the relaxed crystal. The force constants come from a coarser k-mesh than usual, and are corrected by the change that r²SCAN shows between the two. The field's k-mesh was a little too coarse. So the response is corrected by two thirds of the change that r²SCAN shows from that mesh to a converged one, since HSE06's electronic permittivity changed by about that share in our tests.", "Those differ slightly, which adds to the error of any difference between the runs, and can by itself fail a check."]}, "structure": {"origin_choice": 2, "cell": {"a": 3.773, "b": 14.548, "c": 6.31}, "sites": [["Ba", "2a", 0.25, 0.25, 0.2175], ["Ti", "4e", 0.25, 0.538, 0.6953], ["Ti", "4e", 0.25, 0.6283, 0.2471], ["O", "2b", 0.25, 0.75, 0.1627], ["O", "4e", 0.25, 0.0101, 0.3476], ["O", "4e", 0.25, 0.0987, 0.7598], ["O", "4e", 0.25, 0.5962, 0.9362], ["O", "4e", 0.25, 0.6504, 0.5417]], "relaxed_in": "HSE06", "starting_structure": "a calculated one from the Materials Project"}, "values": {"electronic_permittivity": 4.73, "static_permittivity": 46.8, "refractive_index": 2.174, "birefringence": 0.052, "lowest_optical_vibration_at_Γ_in_cm⁻¹": 45, "highest_vibration_at_Γ_without_the_longitudinal_shift_in_cm⁻¹": 902, "highest_vibration_at_Γ_with_the_longitudinal_shift_in_cm⁻¹": 972}, "notes_on_the_results": {"notes": ["Our DFT code calculated the response to a field and the vibrations at Γ by perturbation theory in HSE06, for the relaxed crystal. The force constants come from a coarser k-mesh than usual, and are corrected by the change that r²SCAN shows between the two. The field's k-mesh was a little too coarse. So the response is corrected by two thirds of the change that r²SCAN shows from that mesh to a converged one, since HSE06's electronic permittivity changed by about that share in our tests. Uncorrected, its mean is 4.67.", "Electronic permittivity ε∞, with the ions held: 4.72 along a, 4.62 along b and 4.84 along c, with a mean of 4.73. Well below the gap and above the vibrations, the mean gives a refractive index of 2.174, and the birefringence is 0.052.", "Born charges in e, as means over directions, with their range over an element's sites: Ba +2.89, Ti +4.97 to +6.20, O −3.13 to −2.65.", "Static permittivity, with the ions free and the cell held: 56.3 along a, 37.4 along b and 46.6 along c, with a mean of 46.8. Of the 42.0 that the ions add to the mean, 6.39 comes from the vibration at 61 cm⁻¹ (kinetic energy 69% Ba, 18% O and 13% Ti), 5.82 from that at 134 cm⁻¹ (67% Ti and 33% O) and 4.84 from that at 56 cm⁻¹ (70% Ba, 16% O and 14% Ti). The polar vibrations' mean frequency, weighted by what each adds and taken over inverse squares, is 91 cm⁻¹.", "Optical vibrations at Γ, without the longitudinal shift, run from 45 to 902 cm⁻¹, and number 81. The lowest one's kinetic energy is 93% Ba, and the highest one's 89% O and 11% Ti. With the field that a long polar wave brings, the highest frequency in any direction is 972 cm⁻¹, and that vibration's kinetic energy is 80% O and 20% Ti."]}, "run_times": {"this_calculation": ["Our DFT code, HSE06 DFPT Γ-point phonons with their ground state (28 atoms, 18 k-points): 9.1 min on 32 vCPUs (AMD EPYC).", "Our DFT code, r²SCAN DFPT Γ-point phonons with their ground state, 2 runs (28 atoms): 34 s (18 k-points) and 54 s (24 k-points) on 16 vCPUs (AMD EPYC).", "Our DFT code, HSE06 single point (28 atoms, 8 k-points): 12 s on 16 vCPUs (AMD EPYC).", "Our DFT code, HSE06 DFPT permittivity and Born charges with their ground state (28 atoms, 8 k-points): 14 min on 16 vCPUs (Intel Xeon).", "Our DFT code, r²SCAN DFPT permittivity and Born charges with their ground state (28 atoms, 8 k-points): 38 s on 16 vCPUs (AMD EPYC).", "Our DFT code, r²SCAN DFPT permittivity and Born charges with their ground state (28 atoms, 24 k-points, further k-points of its own for the field's response): 25 s on 16 vCPUs (AMD EPYC).", "Together these used 9.4 vCPU-hours."]}}